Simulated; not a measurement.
{"series": "A free film of a compound in the phase antipolar orthorhombic (Pbca) with (211) faces, 5 layers of cations thick, at -3% biaxial strain, bare", "what_changes": "the compound", "about": "These values are gathered from the members' own records, and the series may have further members that aren't given here. A pair of members is compared in the methods that have both. The methods disagree on it if two put it in opposite orders, each by more than any stated margin, and it's otherwise too close to tell if one is within that margin. Signs are counted likewise. A percentage is null where the mean size is within the margin. Agreement between methods doesn't show that they're right.", "quantities": [{"quantity": "the mean surface energy of its two faces, in J/m²", "methods_and_checks": ["Single points, in VASP unless another code is named, on r²SCAN+rVV10 structures that the learned potential PET-MAD searched, at 0 K with static nuclei. One-shot HSE06 is HSE06's energy and levels on r²SCAN+rVV10's orbitals, without self-consistency. r²SCAN+rVV10's bare surface energies, as means over Wulff shapes, against 17 measured on oxides, nearly all by calorimetry on powders: 28% off on average (our mark is 25%), and 7 are too large in size; the changes between them are 79% off (mark 50%), and 37 of 49 go the right way. This missed our marks. The measurements disagree too: monoclinic ZrO2 has 3.45 J/m² by its heat of solution (Radha et al., 2009), and 1.93 by that of adsorbing water (Drazin and Castro, 2015). r²SCAN+rVV10's shifts of the outer atoms, against 18 from diffraction on TiO2, Al2O3, MgO and ZnO: 64% off on average (our mark is 40%), and 12 are too large in size; 16 of 18 have the right sign. This missed our marks. A search with twice the effort, from another seed, found a lower form, by over 0.02 J/m², in 0 of 40 bare films that keep their phase. The largest gain was 0.00 J/m², or 0% of their mean surface energy. The records give the forms so found, but a film with no such start may have missed as much."], "members": [{"member": "HfO2", "r²SCAN+rVV10": 1.464, "r²SCAN": 1.183, "PBEsol": 1.114, "LDA": 1.386, "one-shot HSE06": 1.042}, {"member": "ZrO2", "r²SCAN+rVV10": 1.311, "r²SCAN": 1.053, "PBEsol": 1.014, "LDA": 1.282, "one-shot HSE06": 0.969}, {"member": "Hf0.5Zr0.5O2", "r²SCAN+rVV10": 1.391, "r²SCAN": 1.122, "PBEsol": 1.067, "LDA": 1.339, "one-shot HSE06": 1.008}], "agreement": {"margin": 0.02, "all methods": {"on_each_member's_sign": {"agree": 3, "disagree": 0}, "on_each_pair's_order": {"agree": 3, "disagree": 0}}, "r²SCAN against r²SCAN+rVV10": {"on_each_member's_sign": {"agree": 3, "disagree": 0}, "on_each_pair's_order": {"agree": 3, "disagree": 0}, "mean_difference": -0.269, "mean_absolute_difference_as_percent_of_the_mean_size": 19.4, "mean_absolute_difference_in_changes_between_members_as_percent_of_their_mean_size": 15.0}, "PBEsol against r²SCAN+rVV10": {"on_each_member's_sign": {"agree": 3, "disagree": 0}, "on_each_pair's_order": {"agree": 3, "disagree": 0}, "mean_difference": -0.324, "mean_absolute_difference_as_percent_of_the_mean_size": 23.3, "mean_absolute_difference_in_changes_between_members_as_percent_of_their_mean_size": 34.6}, "LDA against r²SCAN+rVV10": {"on_each_member's_sign": {"agree": 3, "disagree": 0}, "on_each_pair's_order": {"agree": 3, "disagree": 0}, "mean_difference": -0.053, "mean_absolute_difference_as_percent_of_the_mean_size": 3.8, "mean_absolute_difference_in_changes_between_members_as_percent_of_their_mean_size": 32.0}, "one-shot HSE06 against r²SCAN+rVV10": {"on_each_member's_sign": {"agree": 3, "disagree": 0}, "on_each_pair's_order": {"agree": 3, "disagree": 0}, "mean_difference": -0.382, "mean_absolute_difference_as_percent_of_the_mean_size": 27.5, "mean_absolute_difference_in_changes_between_members_as_percent_of_their_mean_size": 52.3}}}, {"quantity": "the film's energy over the compound's usual crystal, in meV per cation", "methods_and_checks": ["Single points, in VASP unless another code is named, on r²SCAN+rVV10 structures that the learned potential PET-MAD searched, at 0 K with static nuclei. One-shot HSE06 is HSE06's energy and levels on r²SCAN+rVV10's orbitals, without self-consistency. r²SCAN+rVV10's bare surface energies, as means over Wulff shapes, against 17 measured on oxides, nearly all by calorimetry on powders: 28% off on average (our mark is 25%), and 7 are too large in size; the changes between them are 79% off (mark 50%), and 37 of 49 go the right way. This missed our marks. The measurements disagree too: monoclinic ZrO2 has 3.45 J/m² by its heat of solution (Radha et al., 2009), and 1.93 by that of adsorbing water (Drazin and Castro, 2015). r²SCAN+rVV10's shifts of the outer atoms, against 18 from diffraction on TiO2, Al2O3, MgO and ZnO: 64% off on average (our mark is 40%), and 12 are too large in size; 16 of 18 have the right sign. This missed our marks. A search with twice the effort, from another seed, found a lower form, by over 0.02 J/m², in 0 of 40 bare films that keep their phase. The largest gain was 0.00 J/m², or 0% of their mean surface energy. The records give the forms so found, but a film with no such start may have missed as much."], "members": [{"member": "HfO2", "r²SCAN+rVV10": 498.7, "r²SCAN": 458.0, "PBEsol": 421.3, "LDA": 438.9, "one-shot HSE06": 425.5}, {"member": "ZrO2", "r²SCAN+rVV10": 454.9, "r²SCAN": 415.7, "PBEsol": 378.1, "LDA": 399.9, "one-shot HSE06": 391.2}, {"member": "Hf0.5Zr0.5O2", "r²SCAN+rVV10": 477.0, "r²SCAN": 436.7, "PBEsol": 399.5, "LDA": 419.6, "one-shot HSE06": 407.9}], "agreement": {"margin": 3.0, "all methods": {"on_each_member's_sign": {"agree": 3, "disagree": 0}, "on_each_pair's_order": {"agree": 3, "disagree": 0}}, "r²SCAN against r²SCAN+rVV10": {"on_each_member's_sign": {"agree": 3, "disagree": 0}, "on_each_pair's_order": {"agree": 3, "disagree": 0}, "mean_difference": -40.1, "mean_absolute_difference_as_percent_of_the_mean_size": 8.4, "mean_absolute_difference_in_changes_between_members_as_percent_of_their_mean_size": 3.4}, "PBEsol against r²SCAN+rVV10": {"on_each_member's_sign": {"agree": 3, "disagree": 0}, "on_each_pair's_order": {"agree": 3, "disagree": 0}, "mean_difference": -77.2, "mean_absolute_difference_as_percent_of_the_mean_size": 16.2, "mean_absolute_difference_in_changes_between_members_as_percent_of_their_mean_size": 1.6}, "LDA against r²SCAN+rVV10": {"on_each_member's_sign": {"agree": 3, "disagree": 0}, "on_each_pair's_order": {"agree": 3, "disagree": 0}, "mean_difference": -57.4, "mean_absolute_difference_as_percent_of_the_mean_size": 12.0, "mean_absolute_difference_in_changes_between_members_as_percent_of_their_mean_size": 11.0}, "one-shot HSE06 against r²SCAN+rVV10": {"on_each_member's_sign": {"agree": 3, "disagree": 0}, "on_each_pair's_order": {"agree": 3, "disagree": 0}, "mean_difference": -68.7, "mean_absolute_difference_as_percent_of_the_mean_size": 14.4, "mean_absolute_difference_in_changes_between_members_as_percent_of_their_mean_size": 21.7}}}, {"quantity": "the film's gap, in eV", "methods_and_checks": ["Single points, in VASP unless another code is named, on r²SCAN+rVV10 structures that the learned potential PET-MAD searched, at 0 K with static nuclei. One-shot HSE06 is HSE06's energy and levels on r²SCAN+rVV10's orbitals, without self-consistency. The crystals' ionisation energies in HSE06, one-shot or self-consistent, against 9 from photoemission on oxides and GaN: 7% off on average (our mark is 10%), and 3 are too large in size; the changes between them are 71% off (mark 50%), and 24 of 27 go the right way. This missed our marks. A search with twice the effort, from another seed, found a lower form, by over 0.02 J/m², in 0 of 40 bare films that keep their phase. The largest gain was 0.00 J/m², or 0% of their mean surface energy. The records give the forms so found, but a film with no such start may have missed as much. One-shot gaps are wider than self-consistent ones by 10% in TiO2, 32% in CeO2, and within 5% of them in our other compounds that had both."], "members": [{"member": "HfO2", "r²SCAN+rVV10": 4.33, "one-shot HSE06": 5.55}, {"member": "ZrO2", "r²SCAN+rVV10": 4.38, "one-shot HSE06": 5.58}, {"member": "Hf0.5Zr0.5O2", "r²SCAN+rVV10": 4.11, "one-shot HSE06": 5.32}], "agreement": {"margin": 0.05, "one-shot HSE06 against r²SCAN+rVV10": {"on_each_member's_sign": {"agree": 3, "disagree": 0}, "on_each_pair's_order": {"agree": 2, "disagree": 0, "too_close_to_tell": 1}, "mean_difference": 1.21, "mean_absolute_difference_as_percent_of_the_mean_size": 28.3, "mean_absolute_difference_in_changes_between_members_as_percent_of_their_mean_size": 7.4}}}, {"quantity": "the crystal's ionisation energy through the film's faces, as their mean, in eV", "methods_and_checks": ["Single points, in VASP unless another code is named, on r²SCAN+rVV10 structures that the learned potential PET-MAD searched, at 0 K with static nuclei. One-shot HSE06 is HSE06's energy and levels on r²SCAN+rVV10's orbitals, without self-consistency. The crystals' ionisation energies in HSE06, one-shot or self-consistent, against 9 from photoemission on oxides and GaN: 7% off on average (our mark is 10%), and 3 are too large in size; the changes between them are 71% off (mark 50%), and 24 of 27 go the right way. This missed our marks. A search with twice the effort, from another seed, found a lower form, by over 0.02 J/m², in 0 of 40 bare films that keep their phase. The largest gain was 0.00 J/m², or 0% of their mean surface energy. The records give the forms so found, but a film with no such start may have missed as much. One-shot gaps are wider than self-consistent ones by 10% in TiO2, 32% in CeO2, and within 5% of them in our other compounds that had both."], "members": [{"member": "HfO2", "r²SCAN+rVV10": 7.86, "one-shot HSE06": 8.62}, {"member": "ZrO2", "r²SCAN+rVV10": 7.01, "one-shot HSE06": 7.77}, {"member": "Hf0.5Zr0.5O2", "r²SCAN+rVV10": 7.39, "one-shot HSE06": 8.15}], "agreement": {"margin": 0.05, "one-shot HSE06 against r²SCAN+rVV10": {"on_each_member's_sign": {"agree": 3, "disagree": 0}, "on_each_pair's_order": {"agree": 3, "disagree": 0}, "mean_difference": 0.76, "mean_absolute_difference_as_percent_of_the_mean_size": 10.2, "mean_absolute_difference_in_changes_between_members_as_percent_of_their_mean_size": 0.0}}}, {"quantity": "the mean surface stress, in N/m", "methods_and_checks": ["Single points, in VASP unless another code is named, on r²SCAN+rVV10 structures that the learned potential PET-MAD searched, at 0 K with static nuclei. One-shot HSE06 is HSE06's energy and levels on r²SCAN+rVV10's orbitals, without self-consistency. It hasn't been checked against measurements. A search with twice the effort, from another seed, found a lower form, by over 0.02 J/m², in 0 of 40 bare films that keep their phase. The largest gain was 0.00 J/m², or 0% of their mean surface energy. The records give the forms so found, but a film with no such start may have missed as much."], "members": [{"member": "HfO2", "r²SCAN+rVV10": 4.98}, {"member": "ZrO2", "r²SCAN+rVV10": 6.15}, {"member": "Hf0.5Zr0.5O2", "r²SCAN+rVV10": 5.71}]}]}